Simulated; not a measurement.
{"fragment": "NbF5", "formula": "NbF5", "covered_by": "H*, 15 in the cell, or 9.8 a nm²", "face": "NbSi₂(10-12)", "about": "Part of a network of reactions for the thermal atomic layer deposition of NbSi2 on itself. The slab was cut from the crystal at rev-vdW-DF2's lattice (a = 4.810, c = 6.607 Å), and is 7.6 Å thick, with its lowest 52% of atoms held and Si outermost. In rev-vdW-DF2 it had the lowest surface energy, by only 1 to 3%, of 24 endings of 6 low-index faces that aren't polar, each in its smallest cell, at chemical potentials midway between those of the film's equilibria with its two neighbouring solids. In rev-vdW-DF2's tests of this slab with Cl, CO and an adatom, a finer k-mesh than the energies' moved an energy of adsorption by up to 0.006 eV (0.5%), a wider cell (where the site was the same) by 0.01 eV (1.0%), and more held layers by 0.03 eV (2.5%), where the percentages are of those energies' mean size.", "method": "Plane-wave PAW DFT in our DFT code. rev-vdW-DF2 made the structures and vibrations, from starts that learned potentials proposed, and r²SCAN+rVV10, optB88-vdW and RPBE are single points on those structures. optB88-vdW is close kin to rev-vdW-DF2, so their agreement shows little. RPBE has no dispersion, so it binds large fragments too weakly, to the slab and to each other. A star marks what is adsorbed. Energies are electronic, with no zero-point energy unless they say so. PET-MAD ran with D3 dispersion. The slab is Nb27Si60, with its lowest 45 atoms held, in a cell of 1.53 nm² by 25 Å, with a dipole correction. Its k-mesh is 2×2 shifted for structures and 3×3 shifted for energies, which are extrapolated from a Gaussian smearing of 0.2 eV. Each energy had a search for lower electronic states. rev-vdW-DF2's also tested for a magnet, and the other methods have spin only where it found one. In a bond or a structure the slab's atoms are marked (s) and the layer's (l), and z is from the slab's highest atom under the layer alone. Atoms count as bonded within 1.22 times the sum of their covalent radii plus 0.1 Å, and hollows of different stacking aren't told apart. Wavenumbers are with the slab held still, so by the reduced mass the stretch of a bond to one of its atoms is too low, by up to about half where that atom is much the lighter. The layer is held still too, so the stretch of a heavy atom's bond to one of its light atoms can be several times too low. The layer's copies are spectators, and whatever the equation names is added to them. Every structure has that same count, which stay whole on the slab but are arranged anew, and its energy is taken against the layer alone, as its own search arranged it, which needn't be the lowest way. What is added can squeeze the spectators into the rest of a small cell, which can cost more than on a wide face at this coverage. Only a metal atom that is added, bare or in a complex, may bond to spectators, and not if one of its ligands is their like. Any other bond to one counts as another species, and so as another step. Whether such a layer would form, or last at a process's temperature, isn't tested here.", "the_layer_alone_in_rev-vdW-DF2": {"copies_by_their_bonds": {"H to 1 Nb and 1 Si": 12, "H to 1 Si": 3}}, "known_errors": ["Against 9 binding energies of H, O and small molecules on Ru, Rh and Ir, derived from measurements, the mean absolute error was 0.33 eV (29% of the mean size) in rev-vdW-DF2, 0.49 (43%) in r²SCAN+rVV10, 0.33 (29%) in optB88-vdW and 0.29 (25%) in RPBE. In rev-vdW-DF2, all of them were too strong. RPBE's error is mostly that of NH₃ and two alkanes, which it binds too weakly or not at all. In rev-vdW-DF2, 7 differences between them of over 0.2 eV (0.61 on average) were 25% off, and 100% had the right sign. So rev-vdW-DF2 missed our pass mark (0.2 eV and 25%, with differences under 50% off and 85% right in sign). Trends between faces are barely tested. No measured case had a halogen, a precursor or a large ligand, or was on Mo or a compound.", "In all 26 whole reactions that were checked against tabulated enthalpies (of metal halides, carbonyls and RuO₄), all four methods put the way from the gaseous precursor to the film too far uphill, by a mean 1.6 to 1.9 eV a molecule (47% to 57% of the mean size). Their spread doesn't show this error, and how it's shared among the steps is unknown.", "That check is of clean faces. Among spectators only two values were checked, water's binding among O on Ru and CO's barrier to burning among O on Rh (with 0.44 of a layer, against the measured 0.5), and the mean absolute error was 0.18 eV (20% of the mean size) in rev-vdW-DF2, 0.33 (37%) in r²SCAN+rVV10, 0.18 (21%) in optB88-vdW and 0.27 (30%) in RPBE. These are too few for a pass.", "A lower arrangement may exist. A fragment that is no step's reactant has seldom had such a start.", "Of 161 random states and tops on covered faces, a search twice as long from another seed found one lower by over 0.1 eV for 29 (18%), by 1.12 eV at most, and only a higher one for 25. It found one for 1 of the 2 that had none.", "In 14 random cases with no spin in the narrower cells, VASP's r²SCAN+rVV10 gave the saddles' heights over their two ends within 0.008 eV of this program's on average (1.0% of their mean size), and 0.04 eV at worst."], "search": "The learned potential PET-MAD relaxed 56 starts, and then 72 changes to the lowest. The starts brought the free molecule down onto the layer or into a hole in it, or took its poses from the clean face, so a lower form may lie behind a barrier. Some were set aside, as it broke up (10 starts). Another learned potential relaxed the lowest again. DFT relaxed 6 of the proposed structures.", "reaction": "NbF5(g) → NbF5*", "its_energy_eV": {"covered": {"rev-vdW-DF2": -0.54, "r²SCAN+rVV10": -0.63, "optB88-vdW": -0.66, "RPBE": 0.03, "range": "0.69 eV, 148% of their mean size (0.12 eV without RPBE)", "signs": "too near zero to tell"}, "clean": {"rev-vdW-DF2": -0.71, "r²SCAN+rVV10": -1.01, "optB88-vdW": -0.78, "RPBE": 0.67}}, "rise_from_the_clean_face_eV": {"rev-vdW-DF2": 0.17, "r²SCAN+rVV10": 0.38, "optB88-vdW": 0.12, "RPBE": -0.64, "range": "1.02 eV, 311% of their mean size (0.26 eV without RPBE)", "signs": "differ, but only by RPBE's"}, "entrance": "PET-MAD pressed the molecule through the layer onto the slab and lifted it off in several ways, and DFT relaxed only the highest point of the lowest one or two, with the height of its centre held and springs that keep its bonds from stretching far, which can raise it. A point whose layer then moved by over 0.8 Å is passed over, so the easiest way in may be lower. It lay 3.7 Å from the slab, and at -0.16 eV against the free molecule in rev-vdW-DF2. So no clear barrier over the gas was seen, but the potential may hide one further in.", "in_rev-vdW-DF2": {"bonded": "no bond to the slab; Nb to a spectator's H", "bonded_on_the_clean_face": "Nb to 2 Nb and 3 Si; F to 1 Si (×3); F to 1 Nb", "bonds_to_the_slab_Å": "none, and the nearest contact is 3.25 Å", "own_bonds_Å": {"Nb1–F2": 1.89, "Nb1–F3": 1.9, "Nb1–F4": 1.85, "Nb1–F5": 1.88, "Nb1–F6": 1.88}, "bader_charge_e": -0.16, "bader_charges_e": {"Nb1": 2.93, "F2": -0.64, "F3": -0.65, "F4": -0.59, "F5": -0.61, "F6": -0.61}, "work_function_eV": {"the_layer_alone": 4.55, "with_it": 4.99}, "wavenumbers_cm-1": "10 21 24 69 75 82 96 180 185 214 217 220 287 576 644 655 666 687", "to_the_nearest_spectators_Å": ["Nb1–H(l) 2.10", "F3–H(l) 2.77", "F3–H(l) 3.09"], "structure_Å": "Nb1 0.00 0.00 3.24; F2 0.31 -1.63 2.34; F3 -1.67 0.08 2.35; F4 -0.54 -0.59 4.92; F5 1.86 0.13 3.49; F6 -0.11 1.87 3.41; H(l) 0.70 0.66 1.37; H(l) -3.35 -1.07 0.46; H(l) -2.56 2.51 0.67"}, "notes": ["NbF5* is bound differently on the clean face (Nb to 2 Nb and 3 Si; F to 1 Si (×3); F to 1 Nb), so the two faces' values are of unlike states."], "doubts": ["Some of these results are doubtful; see the notes after them."], "notes_on_the_results": {"doubts": ["On PET-MAD 10 of 56 starts of NbF5* broke up, so it may split where it reaches the slab, as most of those starts put it in a ready hole in the layer. Its state is only the lowest that stayed whole.", "In NbF5* on the clean face one Nb–F bond is 2.40 Å, against another's 1.89, so that ligand has nearly left."]}, "run_times": ["a search for a fragment's layers with the learned potential PET-MAD (123 atoms): 2,771 s on 16 vCPUs (AMD EPYC).", "anneals by molecular dynamics, and relaxations with a learned potential, and not DFT (102 atoms): 114 s on one shared H100.", "relaxations with a learned potential, and not DFT, 2 runs (102 to 108 atoms): 1 s each on one shared H100.", "rev-vdW-DF2 relaxation of a slab in our DFT code, 10 runs (102 to 108 atoms): 50 to 859 s each on 16 vCPUs (AMD EPYC, Intel Xeon).", "rev-vdW-DF2 single point on a slab in our DFT code, with a search for lower electronic states, 7 runs (102 to 108 atoms): 20 to 317 s each on 16 vCPUs (AMD EPYC, Intel Xeon).", "a search for a fragment's poses with the learned potential PET-MAD (93 atoms): 901 s on 16 vCPUs (AMD EPYC).", "a search for a fragment's poses among spectators with the learned potential PET-MAD (108 atoms): 1,012 s on 16 vCPUs (Intel Xeon).", "r²SCAN+rVV10 single point on a slab in our DFT code, with a search for lower electronic states, 4 runs (102 to 108 atoms): 130 to 494 s each on 16 vCPUs (AMD EPYC, Intel Xeon).", "optB88-vdW single point on a slab in our DFT code, with a search for lower electronic states, 4 runs (102 to 108 atoms): 44 to 216 s each on 16 vCPUs (AMD EPYC, Intel Xeon).", "RPBE single point on a slab in our DFT code, with a search for lower electronic states, 4 runs (102 to 108 atoms): 34 to 149 s each on 16 vCPUs (AMD EPYC, Intel Xeon).", "rev-vdW-DF2 force constants of an adsorbate by finite differences in our DFT code (108 atoms): 589 s on 16 vCPUs (AMD EPYC).", "rev-vdW-DF2 relaxation with a molecule's height held in our DFT code, with the learned potential PET-MAD choosing the steps, 2 runs (108 atoms): 86 to 148 s each on 16 vCPUs (AMD EPYC)."]}